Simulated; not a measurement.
{"material": "Be(0001) on BP(110) (zinc blende structure)", "family": "metal films on covalent crystals", "design": {"metal": "Be(0001)", "substrate": "BP(110)"}, "interface": "Be(0001) on BP(110) (zinc blende structure)", "metal_structure": "hcp", "model": "A clean film on a clean face, at 0 K. It is strained to a common cell with at least six of its atoms to a layer, and never to a smaller one or a multiple of that, even where the two lattices match, so it usually meets the face at many different sites. The work of adhesion is the work to part them, or twice the metal's surface energy if that is less. The contact angle follows from it by the Young–Dupré equation.", "method": "r²SCAN+rVV10 with PAW at 450 eV, in the DFT code. The learned potential PET-MAD searched for the face's reconstruction and the film's placing, and DFT relaxed the lowest that it found, with the ceramic's lower half held and the film's outer layers rigid. There is no dipole correction. Each material's crystal and surface energy, and an insulator's band edges, were calculated once beforehand, and aren't among this design's timed runs.", "check_against_measurements": {"summary": "This method failed its check. The work of adhesion was compared with published wetting, mostly read at second hand. Nearly all is of liquid drops, whose works were divided by 0.78, the median ratio of the liquids' measured tensions to the calculated surface energies. On 27 pairs, changes were 0.65 J/m² off, where 0.45 was allowed and predicting none gives 0.61, and the values were 0.7 J/m² too high on average, perhaps because the measured faces were oxidised. Changes of metal on one crystal were 0.44 off, against 0.70, and changes of crystal 0.92, against 0.36. The angle was not scored, and the height and the barrier are unchecked. Only six of the listed crystals were compared, and no film of Sb, Bi or a compound.", "properties": {}}, "warnings": ["A barrier below about 1 eV may be no barrier at all, since r²SCAN's Fermi level stops near its own conduction edge, which lies up to 0.8 eV below HSE06's."], "work_of_adhesion_J_per_m2": 1.91, "work_to_part_J_per_m2": 1.91, "work_to_part_before_sides_relax_J_per_m2": 3.22, "work_to_part_by_PET_MAD_J_per_m2": 1.57, "given_back_as_sides_relax_J_per_m2": {"film": 0.19, "ceramic": 1.11}, "contact_angle_degrees": 92, "metal_surface_energy_J_per_m2": 1.99, "ceramic_surface_energy_mean_of_both_faces_J_per_m2": 2.31, "first_layer_above_highest_ceramic_atom_angstrom": 1.74, "first_layer_to_nearest_ceramic_atom": {"Be–B": {"least_angstrom": 1.98, "mean_angstrom": 2.36, "film_atoms": 16, "film_atoms_near_the_least": 10, "near_means_within_angstrom": 0.35}, "Be–P": {"least_angstrom": 2.1, "mean_angstrom": 2.45, "film_atoms": 16, "film_atoms_near_the_least": 11, "near_means_within_angstrom": 0.35}}, "in_the_top_angstrom_of_a_cell_of_the_bare_face": "1 P and 1 B", "area_angstrom2": 72.6, "film_principal_strains": [0.0229, 0.0022], "angle_as_laid_between_film_shortest_in_plane_bond_and_face_shortest_repeat_degrees": 29.5, "k_mesh": [6, 2, 1], "electron_barrier_with_HSE06_edges_eV": 0.97, "ceramic_HSE06_gap_on_its_mesh_eV": 1.99, "barrier_range_over_the_middle_atoms_eV": 0.21, "barrier_definition": "The bulk's HSE06 conduction edge, lined up on the electrostatic potential at the slab's middle atoms, less the slab's r²SCAN+rVV10 Fermi level. The range is the span of those atoms' line-ups. That span is between single sites of a thin, relaxed slab, and isn't the mean's error. In 173 test designs the innermost atoms alone moved the mean by at most about 0.25 eV.", "bulk_HSE06_and_r2SCAN_edges_seconds_on_16_CPUs": 7, "structure_relaxed_by_PET_MAD": {"cell_angstrom": [[0.0, 4.53, 0.0], [-16.016, 0.0, 0.0], [0.0, 0.0, 26.307]], "elements": ["B", "B", "B", "B", "B", "P", "P", "P", "P", "P", "B", "B", "B", "B", "B", "P", "P", "P", "P", "P", "B", "B", "B", "B", "B", "P", "P", "P", "P", "P", "B", "B", "B", "B", "B", "P", "P", "P", "P", "P", "B", "B", "B", "B", "B", "P", "P", "P", "P", "P", "B", "B", "B", "B", "B", "P", "P", "P", "P", "P", "Be", "Be", "Be", "Be", "Be", "Be", "Be", "Be", "Be", "Be", "Be", "Be", "Be", "Be", "Be", "Be", "Be", "Be", "Be", "Be", "Be", "Be", "Be", "Be", "Be", "Be", "Be", "Be", "Be", "Be", "Be", "Be", "Be", "Be", "Be", "Be", "Be", "Be", "Be", "Be", "Be", "Be", "Be", "Be", "Be", "Be", "Be", "Be", "Be", "Be", "Be", "Be", "Be", "Be", "Be", "Be", "Be", "Be", "Be", "Be", "Be", "Be", "Be", "Be"], "positions_angstrom": [[-11.211, 2.015, 5.973], [-8.008, 2.015, 5.973], [-4.804, 2.015, 5.973], [-1.601, 2.015, 5.973], [-14.414, 2.015, 5.973], [-12.812, 1.071, 5.5], [-9.609, 1.071, 5.5], [-6.406, 1.071, 5.5], [-3.203, 1.071, 5.5], [-16.016, 1.071, 5.5], [-12.813, 4.529, 7.23], [-9.61, 4.529, 7.23], [-6.406, 4.529, 7.23], [-3.203, 4.529, 7.23], [0.0, 4.529, 7.23], [-11.211, 3.426, 7.231], [-8.008, 3.426, 7.231], [-4.805, 3.426, 7.231], [-1.601, 3.426, 7.231], [-14.414, 3.426, 7.231], [-11.211, 2.265, 8.842], [-8.008, 2.265, 8.842], [-4.805, 2.265, 8.842], [-1.602, 2.265, 8.842], [-14.414, 2.265, 8.842], [-12.813, 1.132, 8.842], [-9.61, 1.132, 8.842], [-6.406, 1.132, 8.842], [-3.203, 1.132, 8.842], [0.0, 1.132, 8.842], [-12.814, -0.025, 10.451], [-9.608, -0.021, 10.46], [-6.411, 0.01, 10.453], [-3.202, 0.029, 10.452], [-0.002, 0.011, 10.458], [-11.21, 3.368, 10.446], [-8.012, 3.391, 10.447], [-4.807, 3.428, 10.426], [-1.602, 3.424, 10.437], [-14.415, 3.391, 10.442], [-11.206, 2.147, 11.995], [-8.01, 2.224, 12.032], [-4.812, 2.31, 12.009], [-1.601, 2.314, 12.036], [-14.419, 2.217, 12.016], [-12.824, 1.064, 12.091], [-9.598, 1.06, 12.11], [-6.401, 1.17, 12.054], [-3.205, 1.226, 12.042], [-0.012, 1.165, 12.069], [-12.794, 4.418, 13.682], [-9.654, 4.424, 13.748], [-6.389, 4.64, 13.662], [-3.223, 4.715, 13.623], [-16.004, 4.629, 13.684], [-11.229, 3.23, 13.591], [-7.949, 3.359, 13.645], [-4.787, 3.52, 13.571], [-1.629, 3.533, 13.617], [-14.458, 3.352, 13.609], [-23.13, 6.36, 15.303], [-23.084, 4.189, 15.512], [-21.191, 5.18, 15.375], [-19.072, 6.153, 15.363], [-21.051, 2.848, 15.521], [-19.088, 4.003, 15.451], [-17.004, 5.214, 15.455], [-15.059, 6.456, 15.314], [-17.172, 2.863, 15.536], [-15.138, 4.222, 15.517], [-13.03, 5.364, 15.447], [-11.097, 6.565, 15.414], [-13.137, 3.142, 15.398], [-11.053, 4.353, 15.438], [-25.192, 5.365, 15.47], [-25.083, 3.081, 15.501], [-23.817, 5.292, 17.187], [-23.788, 3.014, 17.269], [-21.777, 4.099, 17.223], [-19.826, 5.206, 17.243], [-21.825, 6.343, 17.202], [-19.753, 2.921, 17.205], [-17.784, 4.119, 17.225], [-15.788, 5.296, 17.291], [-17.816, 6.33, 17.22], [-15.778, 3.013, 17.193], [-13.781, 4.18, 17.218], [-11.769, 5.348, 17.219], [-13.783, 6.444, 17.19], [-11.79, 3.09, 17.229], [-25.796, 4.173, 17.259], [-25.81, 6.45, 17.212], [-23.116, 6.407, 19.022], [-23.116, 4.142, 19.022], [-21.114, 5.274, 19.022], [-19.112, 6.407, 19.022], [-21.114, 3.009, 19.022], [-19.112, 4.142, 19.022], [-17.11, 5.274, 19.022], [-15.108, 6.407, 19.022], [-17.11, 3.009, 19.022], [-15.108, 4.142, 19.022], [-13.106, 5.274, 19.022], [-11.104, 6.407, 19.022], [-13.106, 3.009, 19.022], [-11.104, 4.142, 19.022], [-25.118, 5.274, 19.022], [-25.118, 3.009, 19.022], [-23.784, 5.274, 20.807], [-23.784, 3.009, 20.807], [-21.782, 4.142, 20.807], [-19.78, 5.274, 20.807], [-21.782, 6.407, 20.807], [-19.78, 3.009, 20.807], [-17.778, 4.142, 20.807], [-15.776, 5.274, 20.807], [-17.778, 6.407, 20.807], [-15.776, 3.009, 20.807], [-13.774, 4.142, 20.807], [-11.772, 5.274, 20.807], [-13.774, 6.407, 20.807], [-11.772, 3.009, 20.807], [-25.786, 4.142, 20.807], [-25.786, 6.407, 20.807]]}, "structure_relaxed_by_DFT": {"cell_angstrom": [[0.0, 4.53, 0.0], [-16.016, 0.0, 0.0], [0.0, 0.0, 26.307]], "elements": ["B", "B", "B", "B", "B", "P", "P", "P", "P", "P", "B", "B", "B", "B", "B", "P", "P", "P", "P", "P", "B", "B", "B", "B", "B", "P", "P", "P", "P", "P", "B", "B", "B", "B", "B", "P", "P", "P", "P", "P", "B", "B", "B", "B", "B", "P", "P", "P", "P", "P", "B", "B", "B", "B", "B", "P", "P", "P", "P", "P", "Be", "Be", "Be", "Be", "Be", "Be", "Be", "Be", "Be", "Be", "Be", "Be", "Be", "Be", "Be", "Be", "Be", "Be", "Be", "Be", "Be", "Be", "Be", "Be", "Be", "Be", "Be", "Be", "Be", "Be", "Be", "Be", "Be", "Be", "Be", "Be", "Be", "Be", "Be", "Be", "Be", "Be", "Be", "Be", "Be", "Be", "Be", "Be", "Be", "Be", "Be", "Be", "Be", "Be", "Be", "Be", "Be", "Be", "Be", "Be", "Be", "Be", "Be", "Be"], "positions_angstrom": [[-11.211, 2.015, 5.973], [-8.008, 2.015, 5.973], [-4.804, 2.015, 5.973], [-1.601, 2.015, 5.973], [-14.414, 2.015, 5.973], [-12.812, 1.071, 5.5], [-9.609, 1.071, 5.5], [-6.406, 1.071, 5.5], [-3.203, 1.071, 5.5], [-16.016, 1.071, 5.5], [-12.813, 4.529, 7.23], [-9.61, 4.529, 7.23], [-6.406, 4.529, 7.23], [-3.203, 4.529, 7.23], [0.0, 4.529, 7.23], [-11.211, 3.426, 7.231], [-8.008, 3.426, 7.231], [-4.805, 3.426, 7.231], [-1.601, 3.426, 7.231], [-14.414, 3.426, 7.231], [-11.211, 2.265, 8.842], [-8.008, 2.265, 8.842], [-4.805, 2.265, 8.842], [-1.602, 2.265, 8.842], [-14.414, 2.265, 8.842], [-12.813, 1.132, 8.842], [-9.61, 1.132, 8.842], [-6.406, 1.132, 8.842], [-3.203, 1.132, 8.842], [0.0, 1.132, 8.842], [-12.816, -0.018, 10.452], [-9.607, -0.016, 10.462], [-6.409, 0.005, 10.455], [-3.203, 0.02, 10.45], [-0.004, 0.006, 10.456], [-11.21, 3.375, 10.446], [-8.011, 3.395, 10.446], [-4.805, 3.419, 10.427], [-1.604, 3.418, 10.433], [-14.416, 3.396, 10.439], [-11.209, 2.162, 12.001], [-8.007, 2.23, 12.026], [-4.806, 2.288, 12.0], [-1.604, 2.296, 12.019], [-14.425, 2.223, 12.004], [-12.829, 1.077, 12.078], [-9.598, 1.076, 12.1], [-6.404, 1.163, 12.048], [-3.202, 1.201, 12.031], [-0.011, 1.162, 12.052], [-12.818, 4.423, 13.65], [-9.641, 4.43, 13.716], [-6.391, 4.609, 13.649], [-3.217, 4.642, 13.588], [-16.014, 4.607, 13.657], [-11.232, 3.268, 13.565], [-7.951, 3.372, 13.61], [-4.801, 3.486, 13.543], [-1.607, 3.503, 13.573], [-14.476, 3.361, 13.578], [-23.141, 6.394, 15.337], [-23.081, 4.216, 15.534], [-21.208, 5.21, 15.404], [-19.066, 6.139, 15.386], [-21.062, 2.867, 15.53], [-19.081, 4.026, 15.464], [-16.996, 5.225, 15.468], [-15.052, 6.498, 15.356], [-17.18, 2.87, 15.533], [-15.127, 4.248, 15.533], [-13.031, 5.374, 15.441], [-11.094, 6.597, 15.428], [-13.123, 3.159, 15.419], [-11.035, 4.369, 15.478], [-25.178, 5.379, 15.457], [-25.071, 3.099, 15.523], [-23.826, 5.31, 17.208], [-23.793, 3.035, 17.285], [-21.781, 4.112, 17.244], [-19.838, 5.21, 17.258], [-21.838, 6.353, 17.221], [-19.766, 2.922, 17.223], [-17.783, 4.132, 17.23], [-15.789, 5.322, 17.308], [-17.818, 6.341, 17.238], [-15.777, 3.049, 17.211], [-13.783, 4.197, 17.237], [-11.778, 5.368, 17.243], [-13.786, 6.473, 17.209], [-11.791, 3.113, 17.249], [-25.801, 4.194, 17.283], [-25.814, 6.462, 17.226], [-23.114, 6.422, 19.048], [-23.114, 4.157, 19.048], [-21.112, 5.289, 19.048], [-19.11, 6.422, 19.048], [-21.112, 3.024, 19.048], [-19.11, 4.157, 19.048], [-17.108, 5.289, 19.048], [-15.106, 6.422, 19.048], [-17.108, 3.024, 19.048], [-15.106, 4.157, 19.048], [-13.104, 5.289, 19.048], [-11.102, 6.422, 19.048], [-13.104, 3.024, 19.048], [-11.102, 4.157, 19.048], [-25.116, 5.289, 19.048], [-25.116, 3.024, 19.048], [-23.781, 5.289, 20.832], [-23.781, 3.024, 20.832], [-21.779, 4.157, 20.832], [-19.777, 5.289, 20.832], [-21.779, 6.422, 20.832], [-19.777, 3.024, 20.832], [-17.775, 4.157, 20.832], [-15.773, 5.289, 20.832], [-17.775, 6.422, 20.832], [-15.773, 3.024, 20.832], [-13.771, 4.157, 20.832], [-11.769, 5.289, 20.832], [-13.771, 6.422, 20.832], [-11.769, 3.024, 20.832], [-25.783, 4.157, 20.832], [-25.783, 6.422, 20.832]]}, "run_times": ["search of a film's placings with PET-MAD (124 atoms): 75 s on 16 vCPUs (AMD EPYC).", "r²SCAN+rVV10 relaxation of a slab, 5 runs (60 to 124 atoms): 35 to 217 s each on 16 vCPUs (Intel Xeon).", "r²SCAN+rVV10 levels of a slab (124 atoms): 53 s on 16 vCPUs (Intel Xeon)."]}